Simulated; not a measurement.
{"formula": "GaCrF3", "space_group": "P-1", "property": "refractive index and optical absorption", "method": {"name": "r²SCAN+U+rVV10 by independent particles, moved to HSE06's gap, without excitons, local fields, phonons or spin–orbit coupling", "program": "dft", "known_error": "We have no test on magnets, and in our tests on 54 other crystals with direct gaps over 1.2 eV, it missed the refractive index measured below the gap by 3% on average."}, "notes": ["Those differ slightly, which adds to the error of any difference between the runs, and can by itself fail a check.", "In a magnet one shift for all transitions is crude, and those within an ion's own shell, which colour many such crystals, are missing. Local fields would lower the index and the absorption most for light polarised perpendicular to its layers. In our tests on four layered semiconductors, that index less the one within the layers was 0.2 to 0.6 too high, so a large birefringence may be half the real one, and a small one many times too small or of the wrong sign.", "The onsets share the error of HSE06's gap. In our tests on 44 magnetic insulators of 3d metals, HSE06 missed the measured gap, mostly an edge of absorption, by 0.7 eV on average, and was usually too wide.", "Coordinates of k are in the reciprocal axes of the conventional cell.", "The remaining notes are on the crystal's structure and ground state.", "In our tests on five chlorides and bromides, the gap in r²SCAN with a U was up to 1.5 eV too narrow. We have tested no fluoride, whose gap may be several eV too narrow.", "r²SCAN+U+rVV10 can choose the wrong magnetic order, or give one to a crystal that really has none."], "caution": "The crystal's structure or ground state is in some doubt; see the notes after the results.", "structure": {"cell": {"a": 4.451, "b": 5.165, "c": 7.376, "alpha": 97.05, "beta": 103.78, "gamma": 111.83}, "sites": [["Ga", "2i", 0.1889, 0.1917, 0.3938], ["Cr", "2i", 0.3332, 0.6957, 0.0425], ["F", "2i", 0.2995, 0.8808, 0.2783], ["F", "2i", 0.1637, 0.9183, 0.883], ["F", "2i", 0.543, 0.465, 0.1711]], "relaxed_in": "r²SCAN+U+rVV10 (U = 1 eV on Cr)", "starting_structure": "a calculated one from the Alexandria database"}, "values": {"refractive_index_at_long_wavelengths": 2.15, "electronic_permittivity": 4.82, "refractive_index_at_589_nm": 3.21, "refractive_index_at_589_nm_by_polarisation": {"at 36° from a": 1.89, "at 36° from c": 1.93, "at 49° from b": 5.8}, "birefringence_at_long_wavelengths": 0.989, "birefringence_at_589_nm": 3.912, "abbe_number": null, "onset_of_direct_absorption_at_1_per_μm_eV": 2.16, "onset_above_band_gap_eV": 0.2, "onset_of_direct_absorption_at_10_per_μm_eV": 2.16, "direct_absorption_at_589_nm_per_μm": 0, "efficiency_of_an_ideal_solar_cell_0.5_μm_thick_by_direct_absorption_percent": 17.3}, "ground_state": {"method": "r²SCAN+U+rVV10", "program": "dft", "energy_above_hull_meV_per_atom": 210, "magnetic_order": "antiferromagnetic"}, "notes_on_the_results": {"notes": ["Every transition is moved up by 0.48 eV, which makes the least direct gap 2.16 eV, as in HSE06. The band gap in HSE06 is 1.96 eV, and without phonons nothing is absorbed between the two.", "The transition across r²SCAN+U+rVV10's least direct gap, at a point near k = (−0.04, 0.04, 0.23), is allowed: its Kane energy 2|p|²/m is 2.96 eV, as a mean over polarisations.", "Some polarisation reaches 1 per μm at 2.16 eV, and at 3.05 eV all of them do, a spread of 0.90 eV. The first polarisation lies at 46° from b and the last at 26° from c, 86° apart.", "Up to 9 eV, the mean ε₂, smoothed by 0.1 eV, has 5 peaks, of which the lowest in energy and the most prominent are 12 at 2.3 eV, 3.0 at 4.8 eV, 2.9 at 6.0 eV and 2.4 at 8.1 eV.", "The mean index doesn't rise from 656 nm to 486, where it is 2.61 and 1.93, so it has no Abbe number.", "The mean indices, the absorption, its onsets and the efficiency are from n and k averaged over the three principal polarisations, whose permittivities are the eigenvalues of the complex tensor. The electronic permittivity is the mean of those eigenvalues in the static limit, and so needn't be the mean index squared.", "Sunlight (AM1.5G) offers 15.6 mA/cm² above the band gap of 1.96 eV, of which a film 500 nm thick on a mirror, with no reflection at its front, absorbs 11.4 by direct transitions. With only the radiative loss of a perfect absorber with that gap, a film's efficiency would be 17.3%.", "The remaining notes are on the crystal's structure and ground state.", "The crystal's relaxation moved far from the starting structure."]}, "run_times": {"this_property": ["HSE06 single point with band energies (10 atoms, 60 k-points, bands at 5 k-points, spin-polarised): 50 s on 16 vCPUs (AMD EPYC).", "PBEsol+U single point, 2 runs (10 atoms, 18 k-points, spin-polarised): 6 to 8 s each on 4 vCPUs (AMD EPYC).", "PBEsol+U search for the lowest filling of the orbitals (10 atoms, 18 k-points, spin-polarised, light settings): 5 s on 4 vCPUs (AMD EPYC).", "HSE06 single point with band energies (10 atoms, 60 k-points, bands at 5 k-points, spin-polarised): 2.6 min on 16 vCPUs (AMD EPYC).", "r²SCAN+U+rVV10 single point with independent-particle optics, 2 runs (10 atoms, 288 k-points, spin-polarised): 73 s (1 k-point for the optics, 26 empty bands) and 9.6 min (42 empty bands, k·p interpolation between the k-points) on 16 vCPUs (AMD EPYC).", "Together these used 3.8 vCPU-hours."]}}